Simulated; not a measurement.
{"formula": "Sr3Sc2O5Te", "space_group": "P4/mmm", "property": "refractive index and optical absorption", "method": {"name": "r²SCAN by independent particles, moved to HSE06's gap, without excitons, local fields, phonons or spin–orbit coupling", "program": "dft", "known_error": "In our tests on 54 crystals with direct gaps over 1.2 eV, it missed the refractive index measured below the gap by 3% on average, while Abbe numbers were about a quarter too high, and absorption near the edge was often only half the measured."}, "notes": ["If p, d or f levels of Te form a band edge, spin–orbit coupling mixes them, which can brighten a weak or forbidden transition, though not one that parity forbids, and can shrink the spread between polarisations.", "The onsets share the error of HSE06's gap. In our tests on 150 semiconductors to which it gave 1 to 4 eV, HSE06 missed the measured gap by 0.3 eV on average, and was up to about 1 eV too narrow in ionic ones.", "The remaining notes are on the crystal's structure and ground state.", "The gap in r²SCAN is typically 20 to 30% too narrow, by our tests."], "caution": "Some of these results are doubtful; see the notes after them.", "structure": {"cell": {"a": 4.129, "c": 11.179}, "sites": [["Sr", "1a", 0, 0, 0], ["Sr", "2g", 0, 0, 0.3307], ["Sc", "2h", 0.5, 0.5, 0.1757], ["O", "1c", 0.5, 0.5, 0], ["O", "4i", 0, 0.5, 0.1974], ["Te", "1d", 0.5, 0.5, 0.5]], "relaxed_in": "r²SCAN", "starting_structure": "a calculated one, made by putting other elements into a structure from the Materials Project or the Crystallography Open Database and relaxing it with the learned potential PET-OMat"}, "values": {"refractive_index_at_long_wavelengths": 2.14, "electronic_permittivity": 4.59, "refractive_index_at_589_nm": 2.22, "refractive_index_at_589_nm_by_polarisation": {"across c": 2.22, "along c": 2.24}, "birefringence_at_long_wavelengths": 0.022, "birefringence_at_589_nm": 0.025, "abbe_number": 19, "onset_of_direct_absorption_at_1_per_μm_eV": 3.55, "onset_above_band_gap_eV": 0.38, "onset_of_direct_absorption_at_10_per_μm_eV": 4.56, "direct_absorption_at_589_nm_per_μm": 0, "efficiency_of_an_ideal_solar_cell_0.5_μm_thick_by_direct_absorption_percent": 1.1}, "ground_state": {"method": "r²SCAN", "program": "dft", "energy_above_hull_meV_per_atom": 14, "magnetic_order": "none"}, "notes_on_the_results": {"notes": ["Every transition is moved up by 0.45 eV, which makes the least direct gap 3.37 eV, as in HSE06. The band gap in HSE06 is 3.17 eV, and without phonons nothing is absorbed between the two.", "The transition across r²SCAN's least direct gap, at Γ, is weak: its Kane energy 2|p|²/m is 0.81 eV, as a mean over polarisations (1.2 across c and 0.00 along c). That is summed over the 2 transitions within about 0.03 eV of the lowest. The first transition at that point whose mean Kane energy is 1 eV or more lies 0.77 eV higher.", "Some polarisation reaches 1 per μm at 3.47 eV, and at 3.76 eV all of them do, a spread of 0.29 eV. By axis, it is first reached at 3.47 eV across c and 3.76 eV along c.", "Up to 10 eV, the mean ε₂, smoothed, has peaks of 7.5 at 5.4 eV and 7.5 at 7.1 eV.", "Sunlight (AM1.5G) offers 1.1 mA/cm² above the band gap of 3.17 eV, of which a film 500 nm thick on a mirror, with no reflection at its front, absorbs 0.4 by direct transitions. With only the radiative loss of a perfect absorber with that gap, a film's efficiency would be 1.1%.", "Spin–orbit coupling, which is left out, narrows the least direct gap by 0.28 eV, and may move the onsets by as much."]}, "run_times": {"this_property": ["HSE06 single point with band energies (11 atoms, 50 k-points, bands at 4 k-points): 24 s on 16 vCPUs (AMD EPYC).", "r²SCAN single point with independent-particle optics, 2 runs (11 atoms, 100 k-points): 10 s (1 k-point for the optics, 45 empty bands) and 2.0 min (64 empty bands) on 4 vCPUs (AMD EPYC).", "Together these used 15 vCPU-minutes."]}}